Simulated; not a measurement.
{"material": "amorphous In₀.₇Ti₀.₃O₁N₀.₄₃ on 4H-SiC", "family": "amorphous insulators on GaN and silicon carbide", "design": {"channel": "4H-SiC", "host": "In", "guest": "Ti", "share": 0.3, "nitrogen": 0.3}, "what": "one cell of amorphous In₀.₇Ti₀.₃O₁N₀.₄₃", "formula": "In32Ti14N20O46", "method": "Quenched from the melt with the learned potential PET-MAD, which also gave the vibrations, and relaxed with its cell in r²SCAN (our DFT code). The gap with vibrations is from one snapshot, so its difference from the gap at rest is noisy. A gap is at Γ. It passes over one filled level for every 20 anions, and up to as many empty ones that are spread over fewer than ten atoms. The optical permittivity is from r²SCAN in VASP.", "check_against_measurements": {"summary": "Barriers for holes were compared with 18 photoemission values from three groups, mostly of simple oxides on GaN. A change of insulator within one group's values was 0.63 eV off, against 1.03 eV for predicting no change, but among the metal oxides alone it was hardly better than predicting no change. Barriers for electrons failed the same check (1.6 eV off, no better than no change), and oxynitrides, the interface's own dipole and the other properties are unchecked.", "properties": {"barrier for holes": {"bar": "missed, with an error in a change of 0.63 eV, where 0.5 was allowed and predicting no change gives 1.03", "least_change_taken_as_resolved": "0.65 eV"}}, "failed": {"barrier for electrons": "an error in a change of 1.63 eV, against a bar of 0.50 and 1.60 for predicting no change"}}, "caveats": ["By our own rule, a cell is partly crystallised if its cations' strongest Bragg peak is over half a perfect crystal's. Glassy ones have 0.15 to 0.4 of it, and some lie between.", "The hybrid's gaps of these glasses can miss those of real films by about 2 eV either way. Silica's is 9.9 eV against a measured 8.9 (Afanas'ev and Stesmans, 2000), and MgO's barriers on GaN are 2.3 eV for holes and 0.1 for electrons, against a measured 1.2 and 2.8 (Supardan and colleagues, 2019)."], "caution": "Some of these results are doubtful; see the notes after them.", "quench_ps": 14.4, "partly_crystallised": false, "density_g_cm3": 5.521, "optical_permittivity_zz": 5.34, "gap_ev": {"r2scan": 1.636, "hse06": 2.398, "dielectric_dependent_pbe0": 2.646, "dielectric_dependent_pbe0_with_vibrations": 2.439}, "cations": {"In": {"anions_around": 4.875, "median_bond_angstrom": 2.164}, "Ti": {"anions_around": 5.214, "median_bond_angstrom": 1.96}}, "largest_force_left_ev_angstrom": 0.02, "structure_from_learned_potential": {"lattice_angstrom": [[11.787, 0.0, 0.0], [0.0, 11.787, 0.0], [0.0, 0.0, 11.787]], "sites_fractional": [["Ti", 0.8197, 0.1733, 0.3299], ["In", 0.7115, 0.5203, 0.0054], ["O", 0.5317, 0.4716, 0.7833], ["In", 0.2268, 0.8938, 0.6003], ["N", 0.0679, 0.2732, 0.5599], ["O", 0.057, 0.4159, 0.8133], ["Ti", 0.1915, 0.393, 0.8986], ["In", 0.2157, 0.7406, 0.0749], ["Ti", 0.0692, 0.1079, 0.9637], ["O", 0.2952, 0.0372, 0.7014], ["In", 0.3993, 0.416, 0.4036], ["N", 0.7715, 0.8708, 0.0417], ["N", 0.7414, 0.2659, 0.4268], ["O", 0.9714, 0.0094, 0.0712], ["N", 0.1369, 0.1599, 0.1154], ["O", 0.4153, 0.787, 0.3157], ["O", 0.5738, 0.7108, 0.4715], ["N", 0.1222, 0.9831, 0.8872], ["O", 0.3512, 0.1063, 0.9386], ["Ti", 0.4556, 0.5435, 0.9034], ["N", 0.4977, 0.9429, 0.8414], ["O", 0.539, 0.4907, 0.3141], ["N", 0.7079, 0.8441, 0.9452], ["In", 0.9518, 0.8338, 0.1038], ["O", 0.4095, 0.2572, 0.3185], ["In", 0.2889, 0.191, 0.7806], ["N", 0.0489, 0.9396, 0.5615], ["O", 0.1641, 0.7201, 0.5452], ["O", 0.1966, 0.1478, 0.389], ["Ti", 0.8973, 0.9185, 0.6255], ["O", 0.139, 0.6637, 0.3203], ["In", 0.9804, 0.2927, 0.0959], ["Ti", 0.5134, 0.8294, 0.9986], ["In", 0.5609, 0.5732, 0.6301], ["O", 0.7115, 0.051, 0.2788], ["Ti", 0.4584, 0.04, 0.6386], ["In", 0.0676, 0.8215, 0.8371], ["In", 0.7554, 0.6928, 0.4828], ["O", 0.7862, 0.8631, 0.5288], ["In", 0.0406, 0.1072, 0.5081], ["In", 0.7244, 0.7115, 0.1483], ["Ti", 0.2082, 0.5874, 0.431], ["O", 0.7526, 0.3546, 0.9798], ["O", 0.5468, 0.7313, 0.121], ["O", 0.2271, 0.9049, 0.4115], ["O", 0.4978, 0.6902, 0.8868], ["In", 0.7747, 0.7295, 0.8154], ["O", 0.2058, 0.8883, 0.1801], ["N", 0.9693, 0.8993, 0.2785], ["In", 0.9943, 0.5661, 0.9121], ["In", 0.0716, 0.0425, 0.2291], ["O", 0.3612, 0.6104, 0.4145], ["N", 0.7202, 0.5316, 0.5578], ["O", 0.5329, 0.5003, 0.0239], ["In", 0.8016, 0.0653, 0.0598], ["In", 0.2572, 0.6233, 0.7151], ["O", 0.165, 0.2323, 0.9037], ["In", 0.0594, 0.8041, 0.404], ["In", 0.4551, 0.6265, 0.2331], ["N", 0.6801, 0.1196, 0.9271], ["In", 0.1892, 0.4672, 0.172], ["O", 0.2473, 0.808, 0.7615], ["N", 0.7382, 0.2892, 0.7229], ["O", 0.1849, 0.5073, 0.5799], ["N", 0.2282, 0.4376, 0.3525], ["O", 0.8508, 0.068, 0.4692], ["Ti", 0.5159, 0.0798, 0.9582], ["O", 0.6164, 0.0541, 0.6411], ["Ti", 0.3129, 0.8961, 0.2892], ["N", 0.9211, 0.7972, 0.7279], ["In", 0.2985, 0.9446, 0.8732], ["In", 0.5522, 0.0765, 0.2094], ["N", 0.9266, 0.1955, 0.9441], ["Ti", 0.3495, 0.1425, 0.3919], ["O", 0.4848, 0.1874, 0.09], ["O", 0.9852, 0.1703, 0.3391], ["O", 0.8325, 0.2084, 0.1755], ["In", 0.7535, 0.1626, 0.5875], ["O", 0.246, 0.3545, 0.7403], ["In", 0.004, 0.6574, 0.6237], ["In", 0.5555, 0.315, 0.702], ["O", 0.4658, 0.1817, 0.7588], ["In", 0.8066, 0.9186, 0.3595], ["N", 0.8197, 0.5604, 0.8566], ["In", 0.685, 0.9833, 0.8016], ["O", 0.4191, 0.1415, 0.5285], ["O", 0.5118, 0.3977, 0.5442], ["N", 0.42, 0.8946, 0.5727], ["O", 0.3038, 0.605, 0.1419], ["In", 0.0984, 0.3151, 0.3822], ["O", 0.0342, 0.3877, 0.2317], ["O", 0.8362, 0.0365, 0.7095], ["In", 0.4842, 0.7969, 0.7318], ["O", 0.9657, 0.484, 0.6249], ["O", 0.0921, 0.6429, 0.7788], ["O", 0.28, 0.3747, 0.0414], ["N", 0.4088, 0.6627, 0.6335], ["Ti", 0.1011, 0.394, 0.6548], ["O", 0.4007, 0.0299, 0.291], ["N", 0.0522, 0.7271, 0.0005], ["In", 0.811, 0.4561, 0.6999], ["O", 0.0787, 0.4526, 0.0202], ["O", 0.9343, 0.6909, 0.4684], ["In", 0.6611, 0.4197, 0.4294], ["O", 0.7421, 0.7605, 0.3139], ["O", 0.2958, 0.5303, 0.8727], ["N", 0.5391, 0.969, 0.0679], ["Ti", 0.4344, 0.7491, 0.4862], ["O", 0.6468, 0.7287, 0.697], ["Ti", 0.783, 0.243, 0.8865], ["In", 0.3067, 0.2071, 0.0844], ["O", 0.3519, 0.8257, 0.0001]]}, "structure_after_r2scan": {"lattice_angstrom": [[11.645, -0.099, -0.316], [-0.099, 12.065, -0.224], [-0.316, -0.224, 11.489]], "sites_fractional": [["Ti", 0.8251, 0.1739, 0.3292], ["In", 0.7255, 0.5201, 0.0014], ["O", 0.5301, 0.4734, 0.7684], ["In", 0.2222, 0.8956, 0.6013], ["N", 0.0895, 0.2662, 0.5551], ["O", 0.0637, 0.4222, 0.8106], ["Ti", 0.1962, 0.3909, 0.9085], ["In", 0.2285, 0.7507, 0.0791], ["Ti", 0.0755, 0.1128, 0.9677], ["O", 0.2913, 0.0416, 0.7001], ["In", 0.3901, 0.4107, 0.3903], ["N", 0.7669, 0.8659, 0.0458], ["N", 0.7404, 0.2646, 0.4214], ["O", 0.966, 0.0161, 0.0657], ["N", 0.1459, 0.1604, 0.121], ["O", 0.4133, 0.8036, 0.3039], ["O", 0.5534, 0.7001, 0.4466], ["N", 0.1272, 0.9833, 0.8949], ["O", 0.3523, 0.1135, 0.9495], ["Ti", 0.4637, 0.5476, 0.893], ["N", 0.4932, 0.9598, 0.8145], ["O", 0.5271, 0.4841, 0.3069], ["N", 0.7018, 0.8432, 0.935], ["In", 0.9537, 0.843, 0.0931], ["O", 0.3676, 0.2485, 0.3097], ["In", 0.2934, 0.192, 0.7873], ["N", 0.0461, 0.9363, 0.5612], ["O", 0.1422, 0.6949, 0.5471], ["O", 0.2169, 0.0594, 0.3902], ["Ti", 0.8981, 0.9177, 0.6321], ["O", 0.1099, 0.6318, 0.313], ["In", 0.9583, 0.3055, 0.0867], ["Ti", 0.5272, 0.8233, 0.0053], ["In", 0.5497, 0.5703, 0.6157], ["O", 0.7255, 0.0444, 0.2666], ["Ti", 0.4587, 0.0333, 0.6507], ["In", 0.0711, 0.8229, 0.8365], ["In", 0.734, 0.7059, 0.4875], ["O", 0.7783, 0.8756, 0.5291], ["In", 0.0488, 0.101, 0.5114], ["In", 0.7336, 0.7098, 0.1482], ["Ti", 0.1996, 0.5839, 0.4346], ["O", 0.7881, 0.3627, 0.9949], ["O", 0.5506, 0.7291, 0.1253], ["O", 0.2336, 0.8342, 0.4228], ["O", 0.5094, 0.6937, 0.8813], ["In", 0.7699, 0.7256, 0.8123], ["O", 0.2156, 0.8998, 0.1874], ["N", 0.9765, 0.8978, 0.2757], ["In", 0.001, 0.5715, 0.9106], ["In", 0.0822, 0.0417, 0.2292], ["O", 0.3458, 0.6186, 0.3993], ["N", 0.715, 0.5373, 0.5507], ["O", 0.5462, 0.4979, 0.0117], ["In", 0.7902, 0.0548, 0.0709], ["In", 0.2551, 0.6282, 0.717], ["O", 0.1631, 0.2354, 0.9024], ["In", 0.0499, 0.7838, 0.3958], ["In", 0.4585, 0.6359, 0.245], ["N", 0.6873, 0.1265, 0.931], ["In", 0.1717, 0.4879, 0.1817], ["O", 0.2477, 0.8126, 0.759], ["N", 0.7372, 0.2914, 0.721], ["O", 0.1979, 0.4972, 0.5842], ["N", 0.2173, 0.4344, 0.3548], ["O", 0.8574, 0.0748, 0.4693], ["Ti", 0.5186, 0.1015, 0.9618], ["O", 0.6149, 0.0628, 0.6377], ["Ti", 0.3097, 0.9098, 0.3158], ["N", 0.9152, 0.7943, 0.7274], ["In", 0.3048, 0.9506, 0.8803], ["In", 0.5532, 0.0581, 0.2139], ["N", 0.933, 0.1977, 0.9324], ["Ti", 0.3532, 0.1384, 0.4091], ["O", 0.4983, 0.1879, 0.1069], ["O", 0.9975, 0.1665, 0.3396], ["O", 0.8304, 0.2065, 0.175], ["In", 0.755, 0.1608, 0.5878], ["O", 0.2547, 0.3522, 0.7508], ["In", 0.986, 0.647, 0.6206], ["In", 0.5472, 0.3094, 0.6931], ["O", 0.476, 0.1927, 0.7913], ["In", 0.8172, 0.9191, 0.3594], ["N", 0.8221, 0.5615, 0.8484], ["In", 0.686, 0.9883, 0.8039], ["O", 0.4174, 0.1623, 0.5532], ["O", 0.5097, 0.3937, 0.5329], ["N", 0.4177, 0.9005, 0.5635], ["O", 0.3006, 0.6124, 0.1473], ["In", 0.078, 0.3261, 0.3811], ["O", 0.0083, 0.3974, 0.2324], ["O", 0.8387, 0.0352, 0.7159], ["In", 0.4871, 0.7991, 0.7293], ["O", 0.9676, 0.4724, 0.6103], ["O", 0.0902, 0.6457, 0.7775], ["O", 0.2784, 0.3787, 0.056], ["N", 0.4024, 0.6689, 0.6266], ["Ti", 0.1124, 0.3921, 0.6554], ["O", 0.431, 0.0295, 0.3296], ["N", 0.0581, 0.7335, 0.0015], ["In", 0.8107, 0.4524, 0.6888], ["O", 0.0778, 0.4582, 0.0217], ["O", 0.9127, 0.6955, 0.4652], ["In", 0.6606, 0.4163, 0.4203], ["O", 0.7318, 0.7705, 0.3137], ["O", 0.3021, 0.5353, 0.875], ["N", 0.5424, 0.9749, 0.0532], ["Ti", 0.4178, 0.7537, 0.4783], ["O", 0.6458, 0.7317, 0.677], ["Ti", 0.7899, 0.2459, 0.8879], ["In", 0.3155, 0.2198, 0.11], ["O", 0.3622, 0.8252, 0.9954]]}, "notes_on_the_results": {"known_limit": "Against 12 measured cases on GaN and SiC, ten of this method's conduction edges were within about 0.8 eV, as often high as low. MgO's was about 3 eV too low, and that of an oxide of Al and Ti 1.5 eV too high. So a change in the barrier for electrons between insulators was no better than predicting none. "}, "run_times": ["r²SCAN and HSE06 on the channel's crystal in our DFT code (8 atoms): 8 s on 16 vCPUs (Intel Xeon).", "melt, quench and vibrations of the glass with PET-MAD, 6 runs (112 atoms): 2,014 to 2,406 s each on 4 vCPUs (AMD EPYC).", "r²SCAN relaxation of the glass in our DFT code, 6 runs (112 atoms): 240 to 973 s each on 16 vCPUs (AMD EPYC, Intel Xeon).", "levels of the glass in our DFT code, once with HSE06 and twice with dielectric-dependent PBE0, 6 runs (112 atoms): 362 to 804 s each on 16 vCPUs (AMD EPYC, Intel Xeon).", "melt and quench of the insulator on the channel with PET-MAD, 10 runs (293 atoms): 785 to 4,073 s each on 16 vCPUs (AMD EPYC, Intel Xeon).", "r²SCAN relaxation of the stack in our DFT code, 10 runs (389 atoms): 314 to 1,133 s each on 16 vCPUs (AMD EPYC, Intel Xeon)."]}